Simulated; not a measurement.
{"formula": "Ba2HfSe2S2", "space_group": "I4/mmm", "property": "Seebeck coefficient against doping and temperature", "of": {"carriers": "holes"}, "method": {"name": "Boltzmann equation at a constant relaxation time, on r²SCAN's bands with spin–orbit coupling and without rVV10", "program": "The DFT code and BoltzTraP2 26.3.1", "known_error": "In our tests on 18 doped crystals with gaps under 1 eV in r²SCAN, it missed 76 measured coefficients by 24 μV/K in the median, and nine in ten by under 100. Our checks add no k-points between the lines that a note describes, so a value can occasionally be off by several times what they show, above all where many bands cross near an edge, as in a supercell."}, "notes": ["Each mass is that of one parabolic band with as many holes and the same conductivity or Seebeck coefficient. Those are of the holes alone, and count the undoped crystal's own among them.", "The values without an axis are for grains of all orientations side by side.", "While one sign of carrier conducts, the coefficient depends on how the relaxation time changes with energy, and not on its length. The second set of values has scattering in proportion to the density of states, which in doped crystals missed measurements by more, nearly always falling short, and sometimes had the wrong sign.", "Doping only moves the Fermi level in the static crystal's bands, which is crude at 10²¹ per cm³. Phonon drag and polarons are left out, and whether the crystal can be so doped or so heated isn't calculated.", "The remaining notes are on the crystal's structure and ground state.", "With spin–orbit coupling a gap in r²SCAN+rVV10 is usually too narrow, so it needn't be nearer the real one than the gap without."], "caution": "Some of these results are doubtful; see the notes after them.", "structure": {"cell": {"a": 4.939, "c": 16.352}, "sites": [["Ba", "4e", 0, 0, 0.3611], ["Hf", "2a", 0, 0, 0], ["Se", "4e", 0, 0, 0.1644], ["S", "4c", 0, 0.5, 0]], "relaxed_in": "r²SCAN+rVV10", "starting_structure": "a calculated one from the Alexandria database"}, "values": {"net_doping_per_cm3": [1e+18, 1e+19, 1e+20, 1e+21], "seebeck_coefficient_microvolt_per_K": {"300 K": [492, 302, 162, 80], "600 K": [661, 466, 283, 132], "900 K": [56, 522, 348, 170]}, "seebeck_coefficient_with_scattering_by_density_of_states_microvolt_per_K": {"300 K": [398, 206, 52, 15], "600 K": [522, 330, 147, 31], "900 K": [-443, 324, 223, 68]}, "seebeck_coefficient_by_axis_microvolt_per_K": {"a": {"300 K": [509, 320, 185, 88], "600 K": [687, 494, 308, 150], "900 K": [-182, 524, 370, 188]}, "c": {"300 K": [483, 292, 148, 72], "600 K": [642, 446, 263, 115], "900 K": [699, 520, 326, 149]}}, "conductivity_over_relaxation_time_1e18_per_ohm_m_s": {"300 K": [0.037, 0.37, 3.2, 25], "600 K": [0.027, 0.27, 2.5, 20], "900 K": [0.047, 0.2, 1.9, 16]}, "conductivity_over_relaxation_time_by_axis_1e18_per_ohm_m_s": {"a": {"300 K": [0.019, 0.19, 1.8, 18], "600 K": [0.017, 0.17, 1.7, 15], "900 K": [0.052, 0.14, 1.4, 12]}, "c": {"300 K": [0.073, 0.71, 5.9, 39], "600 K": [0.046, 0.46, 4.3, 30], "900 K": [0.038, 0.3, 2.9, 23]}}, "undoped_seebeck_coefficient_microvolt_per_K": {"600 K": -442, "900 K": -343}, "undoped_seebeck_coefficient_with_scattering_by_density_of_states_microvolt_per_K": {"600 K": -704, "900 K": -533}, "undoped_seebeck_coefficient_by_axis_microvolt_per_K": {"a": {"600 K": -656, "900 K": -458}, "c": {"600 K": 998, "900 K": 766}}, "undoped_conductivity_over_relaxation_time_1e18_per_ohm_m_s": {"600 K": 0.0019, "900 K": 0.061}, "undoped_conductivity_over_relaxation_time_by_axis_1e18_per_ohm_m_s": {"a": {"600 K": 0.0025, "900 K": 0.083}, "c": {"600 K": 0.00073, "900 K": 0.017}}, "undoped_carriers_of_each_sign_per_cm3": {"600 K": 1.6e+16, "900 K": 5.7e+17}, "fermi_level_below_the_valence_band_top_eV": {"300 K": [-0.08, -0.01, 0.07, 0.2], "600 K": [-0.24, -0.12, 0.01, 0.16], "900 K": [-0.43, -0.27, -0.09, 0.12]}, "conductivity_mass_in_electron_masses": {"300 K": [0.75, 0.77, 0.88, 1.1], "600 K": [1.1, 1.1, 1.1, 1.4], "900 K": [1.4, 1.4, 1.5, 1.8]}, "seebeck_mass_in_electron_masses": {"300 K": [0.99, 1.0, 1.5, 2.8], "600 K": [1.9, 1.9, 2.1, 2.6], "900 K": [2.3, 2.3, 2.3, 2.4]}, "highest_power_factor_over_relaxation_time_1e10_W_per_m_K2_s": {"300 K": 16, "600 K": 35, "900 K": 46}, "doping_at_that_power_factor_per_cm3": {"300 K": 7e+20, "600 K": 8e+20, "900 K": 1e+21}, "seebeck_coefficient_at_that_power_factor_microvolt_per_K": {"300 K": 95, "600 K": 149, "900 K": 172}, "with_a_coefficient_of_at_least_100_microvolt_per_K": {"highest_power_factor_over_relaxation_time_1e10_W_per_m_K2_s": {"300 K": 16}, "doping_at_that_power_factor_per_cm3": {"300 K": 6e+20}, "seebeck_coefficient_at_that_power_factor_microvolt_per_K": {"300 K": 102}}, "gap_of_these_bands_eV": 0.87}, "ground_state": {"method": "r²SCAN+rVV10", "program": "dft", "energy_above_hull_meV_per_atom": 0, "magnetic_order": "none"}, "notes_on_the_results": {"notes": ["The undoped crystal's own electrons and holes change the coefficient by 10 μV/K or more up to 10¹⁹ per cm³ at 900 K, and the second set's often at heavier doping and lower temperature too. Those values hang on the gap, and on giving electrons and holes the same relaxation time. r²SCAN usually makes a gap too narrow. HSE06 gives these bands a gap of 1.27 eV.", "The bands have a gap of 0.87 eV, against a gap of 0.98 eV without spin–orbit coupling.", "Within 0.3 eV of their top, the valence bands have maxima at Γ (one valley), at Γ (one valley, 0.08 eV lower), at the zone-boundary point k = (0.5, 0.5, 0) (2 valleys, 0.12 eV lower) and at a point near k = (0.29, 0, 1) (4 valleys, 0.25 eV lower). Here k is in the reciprocal axes of the conventional cell. Valleys with a barrier of under 15 meV between them count as one. Where two bands cross, the interpolation can make the crossing look like a valley.", "The sums count the calculated bands' states within 1.2 eV of the band edges, with BoltzTraP2's limit on the Fermi function's argument (fd._FD_XMAX) set to 60. For the second set, our script finds the mean squared velocity at each energy in bins of 0.005 meV, on up to eight randomly shifted k-meshes.", "BoltzTraP2 interpolated the bands from 329 k-points that symmetry leaves distinct, and misses further points near the edges by about 1 meV. The crystal's lattice planes lie up to 8.2 Å apart, so each k-point near a band edge was put on a line of 12 across the zone, at right angles to those planes. As a check, the sums were repeated with lines of half as many, and with a Fourier series that is smoother from one line to the next, each time with other random shifts. That changes the given tables of Seebeck coefficients and conductivities by 3% or less, with a coefficient's size taken as at least 86 μV/K and at most 500.", "The undoped values hang on the gap, and the coefficient above all on the assumption that electrons and holes have the same relaxation time. At 600 K they hold only for a perfect crystal, since a real one's defects can outnumber so few carriers. At 300 K so few carriers cross the gap that they aren't given.", "The highest power factor is sought among the dopings of 10¹⁷ to 10²¹ per cm³ that give the coefficient the carriers' own sign, and leave the Fermi level within 0.5 eV of the gap. At 300 K its coefficient is under 100 μV/K in size, so the carriers' own conduction of heat would leave a poor thermoelectric.", "The remaining notes are on the crystal's structure and ground state.", "At its size, the gap in r²SCAN+rVV10 is typically 20 to 40% too narrow, by our tests, and can be under half the real one."]}, "run_times": {"this_property": ["r²SCAN single point, 2 runs (7 atoms): 9 s (75 k-points) and 11 s (243 k-points) on 4 vCPUs (AMD EPYC).", "r²SCAN single point with band energies, 2 runs (7 atoms, 147 k-points): 10 s (bands at 7 k-points) and 16 s (bands at 65 k-points) on 4 vCPUs (AMD EPYC).", "r²SCAN+SOC single point with band energies, 3 runs (7 atoms, 100 k-points): from 11 s (bands at 30 k-points) to 21 s (bands at 95 k-points) on 16 vCPUs (AMD EPYC), summing to 46 s.", "r²SCAN+SOC single point with band energies (7 atoms, 100 k-points, bands at 182 k-points): 3.7 min on 4 vCPUs (Intel Xeon).", "BoltzTraP2, band interpolation and Boltzmann transport, 3 runs (7 atoms, 8 bands): from 11 s (209 irreducible k-points) to 13 s (329 irreducible k-points) on 4 vCPUs (AMD EPYC), summing to 36 s.", "BoltzTraP2, band interpolation and search for valleys (7 atoms, 8 bands, 153 irreducible k-points): 3 s on 4 vCPUs (AMD EPYC).", "Together these used 33 vCPU-minutes."]}}